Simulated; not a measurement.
{"formula": "Rb3PrPm2S6", "space_group": "C2/m", "property": "refractive index and optical absorption", "method": {"name": "r²SCAN+rVV10 by independent particles, moved to HSE06's gap, without excitons, local fields, phonons or spin–orbit coupling", "program": "our DFT code", "known_error": "We have no test with 4f electrons held in the core, and in our tests on 54 other crystals with direct gaps over 1.2 eV, it missed the refractive index measured below the gap by 3% on average."}, "notes": ["The 4f electrons of Pr and Pm are held in the core, so every transition from or to them is missing, and the real crystal can absorb light below these onsets.", "The onsets share the error of HSE06's gap. In our tests on six semiconductors with 4f electrons in the core, HSE06's gap was narrower than the measured one, mostly an edge of absorption, by 0.35 eV on average and by up to 0.6.", "Coordinates of k are in the reciprocal axes of the conventional cell.", "The remaining notes are on the crystal's structure and ground state.", "Pr and Pm are calculated as trivalent, with their 4f electrons held in the core, so those moments and levels are left out. Their PAW files are pslibrary's, regenerated with an added f projector that was set by agreement with VASP.", "The gap in r²SCAN+rVV10 is usually too narrow, but the 4f levels that are left out, above all Pr's and Tb's, can really lie inside a wide gap, and make the real one narrower still."], "structure": {"cell": {"a": 7.246, "b": 12.552, "c": 8.003, "beta": 107.57}, "sites": [["Rb", "2a", 0, 0, 0], ["Rb", "4g", 0, 0.3338, 0], ["Pr", "2d", 0, 0.5, 0.5], ["Pm", "4h", 0, 0.1666, 0.5], ["S", "4i", 0.2295, 0, 0.6998], ["S", "8j", 0.2351, 0.3315, 0.6997]], "relaxed_in": "r²SCAN+rVV10", "starting_structure": "a calculated one from the Alexandria database"}, "values": {"refractive_index_at_long_wavelengths": 2.16, "electronic_permittivity": 4.66, "refractive_index_at_589_nm": 2.27, "refractive_index_at_589_nm_by_polarisation": {"perpendicular to the ab plane": 2.18, "along a": 2.31, "along b": 2.31}, "birefringence_at_long_wavelengths": 0.105, "birefringence_at_589_nm": 0.133, "abbe_number": 14, "onset_of_direct_absorption_at_1_per_μm_eV": 3.59, "onset_above_band_gap_eV": 0.46, "onset_of_direct_absorption_at_10_per_μm_eV": 3.69, "direct_absorption_at_589_nm_per_μm": 0, "efficiency_of_an_ideal_solar_cell_0.5_μm_thick_by_direct_absorption_percent": 0.8}, "ground_state": {"method": "r²SCAN+rVV10", "program": "our DFT code", "energy_above_hull_meV_per_atom": 1, "magnetic_order_without_4f_moments": "none"}, "notes_on_the_results": {"notes": ["Every transition is moved up by 0.62 eV, which makes the least direct gap 3.43 eV, as in HSE06. The band gap in HSE06 is 3.13 eV, and without phonons nothing is absorbed between the two.", "The transition across r²SCAN+rVV10's least direct gap, at a point near k = (0.5, 0.39, −0.47), is forbidden or nearly so: its Kane energy 2|p|²/m is under 0.01 eV. The first transition at that point whose mean Kane energy is 1 eV or more lies 0.20 eV higher.", "The polarisations' onsets lie close together: their spread, from where one reaches 1 per μm to where all do, is 0.02 eV.", "Up to 10 eV, the mean ε₂, smoothed by 0.1 eV, has peaks of 6.2 at 4.4 eV and 8.0 at 7.1 eV.", "Sunlight (AM1.5G) offers 1.3 mA/cm² above the band gap of 3.13 eV, of which a film 500 nm thick on a mirror, with no reflection at its front, absorbs 0.3 by direct transitions. With only the radiative loss of a perfect absorber with that gap, a film's efficiency would be 0.8%. With so indirect a gap a real film also absorbs with a phonon's help, as silicon does, and could be far more efficient."]}, "run_times": {"this_property": ["Our DFT code, HSE06 single point with band energies (12 atoms, 30 k-points, bands at 6 k-points): 4.2 min on 16 vCPUs (Intel Xeon).", "Our DFT code, r²SCAN+rVV10 single point with independent-particle optics (12 atoms, 48 k-points, 125 bands, k·p interpolation between the k-points): 1.8 min on 4 vCPUs (Intel Xeon).", "Our DFT code, r²SCAN+rVV10 single point with independent-particle optics (12 atoms, 48 k-points, 1 k-point for the optics, 42 empty bands): 45 s on 4 vCPUs (Intel Xeon).", "Together these used 76 vCPU-minutes."]}}